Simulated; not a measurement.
{"material": "HfO2 with La on 6.25% of the cation sites, Al on 6.25% of the cation sites and compensating vacancies on 3.12% of the O sites, stress-free", "wanted": "its permittivity, stiffness and piezoelectric constants", "series": ["Fluorite oxides with 2 La on cation sites, 2 Al on cation sites and 2 anion vacancies, in a cell of 32 formula units, stress-free: the host changes", "HfO2 with n La on cation sites, n Al on cation sites and n anion vacancies, in a cell of 32 formula units, stress-free: the number n changes", "HfO2 with 2 La on cation sites, 2 X on cation sites and 2 anion vacancies, in a cell of 32 formula units, stress-free: the element X changes"], "method": "Plane-wave PAW DFT in our DFT code, at 0 K, in a neutral periodic cell of 32 formula units, Hf28La2Al2O62, with a smooth cutoff centred at 570 eV (510 in HSE06). Structures were searched with the learned potential PET-MAD, and relaxed on the forces of r²SCAN+rVV10. The cations are in one fixed quasi-random arrangement. Vacancies and guest anions are on the lowest sites that a search of each stress-free phase found. The search for the tetragonal phase leans against forms in which Hf and Zr lose their eighth bond, so such a form can lie lower. The cell's edges are relaxed and its angles held, but for the monoclinic one. Values in r²SCAN, PBEsol, LDA and HSE06 are each relaxed again in that functional, on its own lattice. Gaps are between the last filled and the first empty level on four k-points that include Γ, after a search for lower electronic states. Optical permittivities and Born charges are by perturbation theory, on k-points that our DFT code refines. The ions' harmonic response, the stiffness and the Berry phases are by finite differences on the k-point (¼, ¼, ¼), and in HSE06 on those four points.", "definitions": "Permittivities are relative and at fixed strain, stiffnesses are at fixed field, and piezoelectric constants are the proper ones. All are those of one domain, with no part from moving walls, hopping defects or a change of phase. Axes 1, 2 and 3 are x, y and z, which lie along or near each cell's a, b and c. In the polar phase a is the long axis, and c points along the polarisation as counted from the fluorite structure. The tetragonal phase has a cell like the fluorite's, and its fourfold axis is that of its largest shift, which is usually a. d33f is along c, with the plane across it clamped. A mean is a third of the trace. The effective polar frequency is that at which one vibration with all the Born charges' strength would give the ions' part of the permittivity. The shifts are means along axis 3, for a field or a strain along it, and linearity is tested only there. Coordinations are Hoppe's effective ones.", "known_errors": ["Mean errors of r²SCAN+rVV10 against measurements at room temperature, with marks that were set beforehand: monoclinic and polar fluorites' static permittivity, 17% on 4 values (mark 25%); bulk yttria-stabilised zirconia's static permittivity, 21% on 4 values (mark 20%) and 44% on 1 change with doping, which misses; doped tetragonal and cubic films' static permittivity, 41% on 6 values (mark 25%), which misses; yttria-stabilised zirconia's optical permittivity, 9% on 1 value (mark 10%).", "For HfO2 and its alloys alone, the sizes were off by these amounts: static permittivity −31 to +145% (8 values).", "For ZrO2 and its alloys alone, the sizes were off by these amounts: static permittivity −11 to +27% (6 values); optical permittivity +9% (1 value).", "Laboratories differ by up to about half on these permittivities. Stiffnesses, piezoelectric constants, strained films and uncompensated vacancies weren't checked against measurements.", "Against denser k-meshes, in one or two doped cells, the semilocal permittivities, stiffnesses and e33 moved by 0.2% at most, and the shears' e by under 2%, but the one k-point splits tetragonal HfO2's two equal principal values by up to 6%.", "In 16 polar cells VASP, along our DFT code's patterns of shifts, differed on average by 2.9% in the ions' part of ε33, 3.7% in e33 and 0.6% in C33.", "In 3 doped hafnias, the standard deviation between two or three quasi-random arrangements was 0 to 2% in the monoclinic phase's mean static permittivity, 1 to 5% in the polar one's, 18 to 39% in the tetragonal one's and 7 to 43% in e33.", "In 5 doped zirconias, the standard deviation between two or three quasi-random arrangements was 0 to 1% in the monoclinic phase's mean static permittivity, 1 to 10% in the polar one's, 2 to 7% in the tetragonal one's and 3 to 32% in e33."], "doubts": ["Some of these results are doubtful; see the notes after them."], "phases": {"polar orthorhombic (Pca2₁)": {"mean_static_permittivity": {"r²SCAN+rVV10": 24.2, "r²SCAN": 25.3, "PBEsol": 25.6, "LDA": 24.6, "HSE06": 24.5}, "static_permittivity_11_22_33": {"r²SCAN+rVV10": [19.2, 24.2, 29.4], "r²SCAN": [19.6, 25.5, 30.7], "PBEsol": [20.4, 25.9, 30.4], "LDA": [19.6, 24.6, 29.6], "HSE06": [19.0, 24.7, 29.7]}, "mean_optical_permittivity": {"r²SCAN+rVV10": 4.59, "r²SCAN": 4.56, "PBEsol": 4.98, "LDA": 5.0, "HSE06": 4.28}, "e33_C_per_m2": {"r²SCAN+rVV10": -1.52, "r²SCAN": -1.68, "PBEsol": -1.49, "LDA": -1.47, "HSE06": -1.66}, "e31_C_per_m2": {"r²SCAN+rVV10": -1.1, "r²SCAN": -1.8, "PBEsol": -1.1, "LDA": -0.52, "HSE06": -1.96}, "e32_C_per_m2": {"r²SCAN+rVV10": -1.73, "r²SCAN": -1.79, "PBEsol": -1.68, "LDA": -1.73, "HSE06": -1.6}, "e15_C_per_m2": {"r²SCAN+rVV10": -0.15, "r²SCAN": -0.24, "PBEsol": -0.17, "LDA": -0.1, "HSE06": -0.25}, "e24_C_per_m2": {"r²SCAN+rVV10": 0.73, "r²SCAN": 0.71, "PBEsol": 0.72, "LDA": 0.71, "HSE06": 0.65}, "d33_pm_per_V": {"r²SCAN+rVV10": -2.4, "r²SCAN": -2.6, "PBEsol": -2.5, "LDA": -2.6, "HSE06": -2.7}, "d31_pm_per_V": {"r²SCAN+rVV10": -1.2, "r²SCAN": -4.8, "PBEsol": -1.5, "LDA": 1.6, "HSE06": -6.1}, "d32_pm_per_V": {"r²SCAN+rVV10": -3.9, "r²SCAN": -3.2, "PBEsol": -4.0, "LDA": -5.3, "HSE06": -2.3}, "d15_pm_per_V": {"r²SCAN+rVV10": -2.6, "r²SCAN": -5.1, "PBEsol": -3.3, "LDA": -1.7, "HSE06": -5.6}, "d24_pm_per_V": {"r²SCAN+rVV10": 11.5, "r²SCAN": 11.2, "PBEsol": 11.9, "LDA": 11.4, "HSE06": 9.8}, "d33f_pm_per_V": {"r²SCAN+rVV10": -4.02, "r²SCAN": -4.57, "PBEsol": -4.22, "LDA": -3.98, "HSE06": -4.5}, "C11_C22_C33_GPa": {"r²SCAN+rVV10": [307, 363, 373], "r²SCAN": [274, 356, 363], "PBEsol": [298, 347, 357], "LDA": [336, 366, 379], "HSE06": [260, 362, 364]}, "C23_C13_C12_GPa": {"r²SCAN+rVV10": [128, 99, 122], "r²SCAN": [121, 83, 104], "PBEsol": [123, 98, 118], "LDA": [135, 117, 141], "HSE06": [119, 74, 97]}, "C44_C55_C66_GPa": {"r²SCAN+rVV10": [66, 57, 85], "r²SCAN": [66, 49, 80], "PBEsol": [63, 52, 79], "LDA": [64, 59, 84], "HSE06": [69, 45, 79]}, "Hill_bulk_and_shear_moduli_GPa": {"r²SCAN+rVV10": [192, 83], "r²SCAN": [175, 80], "PBEsol": [185, 78], "LDA": [205, 82], "HSE06": [170, 79]}, "gap_eV": {"r²SCAN+rVV10": 4.14, "r²SCAN": 4.23, "PBEsol": 3.67, "LDA": 3.62, "HSE06": 5.37}, "lattice_constants_A": {"r²SCAN+rVV10": [5.247, 5.039, 5.084], "r²SCAN": [5.27, 5.052, 5.099], "PBEsol": [5.241, 5.039, 5.081], "LDA": [5.188, 4.998, 5.037], "HSE06": [5.271, 5.055, 5.1]}, "what_explains_them_in_r²SCAN+rVV10": {"volume_per_cation_site_A3": 33.6, "density_g_per_cm3": 9.762, "by_element": {"La": {"coordination": 7.2, "bond_A": 2.423, "bader_charge_e": 2.15, "mean_born_charge_e": 4.22, "shift_against_O_pm_per_MV_per_cm": 1.3, "shift_against_O_pm_per_percent_of_strain": -1.48}, "Hf": {"coordination": 6.4, "bond_A": 2.119, "bader_charge_e": 2.72, "mean_born_charge_e": 5.12, "shift_against_O_pm_per_MV_per_cm": 1.12, "shift_against_O_pm_per_percent_of_strain": -1.02}, "Al": {"coordination": 4.8, "bond_A": 1.89, "bader_charge_e": 2.59, "mean_born_charge_e": 3.34, "shift_against_O_pm_per_MV_per_cm": 0.93, "shift_against_O_pm_per_percent_of_strain": -1.21}, "O": {"coordination": 3.2, "bond_A": 2.108, "bader_charge_e": -1.38, "mean_born_charge_e": -2.56}}, "largest_shear_stress_that_the_held_shape_leaves_GPa": 0.7, "anions'_mean_polar_shift_A": 0.192, "vacancies'_and_guest_anions'_sites": [{"what": "anion vacancy", "bonded_sites": ["Al", "Hf", "Hf"], "nearest_dopant_A": 2.1, "nearest_vacancy_A": 5.2}, {"what": "anion vacancy", "bonded_sites": ["Hf", "Hf", "Hf"], "nearest_dopant_A": 3.7, "nearest_vacancy_A": 5.2}], "effective_polar_frequency_per_cm": 275, "ions'_part_of_the_permittivity_33": {"linear": 24.8, "between fields of ±1 MV/cm": 25.0}, "with_the_ions_clamped": {"e33_C_per_m2": 0.44, "C33_GPa": 441}, "ions'_part_of_e33_C_per_m2": {"linear": -1.96, "between strains of ±0.5%": -1.97}}}, "tetragonal (P4₂/nmc)": {"mean_static_permittivity": {"r²SCAN+rVV10": 25.2, "r²SCAN": 26.4, "PBEsol": 26.7, "LDA": 25.1, "HSE06": 25.1}, "static_permittivity's_principal_values": {"r²SCAN+rVV10": [22.8, 25.6, 27.3], "r²SCAN": [24.3, 26.7, 28.2], "PBEsol": [23.8, 27.4, 28.9], "LDA": [22.4, 25.8, 27.0], "HSE06": [22.5, 25.9, 26.8]}, "mean_optical_permittivity": {"r²SCAN+rVV10": 4.64, "r²SCAN": 4.61, "PBEsol": 5.03, "LDA": 5.06, "HSE06": 4.33}, "Hill_bulk_and_shear_moduli_GPa": {"r²SCAN+rVV10": [208, 78]}, "gap_eV": {"r²SCAN+rVV10": 4.54, "r²SCAN": 4.54, "PBEsol": 4.04, "LDA": 4.06, "HSE06": 5.66}, "lattice_constants_A": {"r²SCAN+rVV10": [5.078, 5.144, 5.089], "r²SCAN": [5.089, 5.167, 5.102], "PBEsol": [5.076, 5.139, 5.086], "LDA": [5.035, 5.088, 5.043], "HSE06": [5.091, 5.163, 5.102]}, "share_of_Hf_and_Zr_with_eight_bonds_of_those_that_vacancies_allow": {"r²SCAN+rVV10": 0.29, "r²SCAN": 0.33, "PBEsol": 0.29, "LDA": 0.33, "HSE06": 0.33}, "what_explains_them_in_r²SCAN+rVV10": {"volume_per_cation_site_A3": 33.24, "density_g_per_cm3": 9.87, "by_element": {"La": {"coordination": 7.6, "bond_A": 2.469, "bader_charge_e": 2.16, "mean_born_charge_e": 4.25, "shift_against_O_pm_per_MV_per_cm": 0.83}, "Hf": {"coordination": 6.6, "bond_A": 2.128, "bader_charge_e": 2.73, "mean_born_charge_e": 5.16, "shift_against_O_pm_per_MV_per_cm": 0.85}, "Al": {"coordination": 4.0, "bond_A": 1.799, "bader_charge_e": 2.58, "mean_born_charge_e": 3.09, "shift_against_O_pm_per_MV_per_cm": 0.65}, "O": {"coordination": 3.1, "bond_A": 2.104, "bader_charge_e": -1.38, "mean_born_charge_e": -2.57}}, "largest_shear_stress_that_the_held_shape_leaves_GPa": 1.0, "anions'_mean_tetragonal_shift_along_a_b_c_A": [0.13, 0.22, 0.03], "vacancies'_and_guest_anions'_sites": [{"what": "anion vacancy", "bonded_sites": ["Hf", "Hf", "Hf", "Hf"], "nearest_dopant_A": 4.0, "nearest_vacancy_A": 5.7}, {"what": "anion vacancy", "bonded_sites": ["Hf", "Hf", "Hf", "La"], "nearest_dopant_A": 2.1, "nearest_vacancy_A": 5.7}], "effective_polar_frequency_per_cm": 269, "ions'_part_of_the_permittivity_33": {"linear": 20.8, "between fields of ±1 MV/cm": 20.9}}}, "monoclinic (P2₁/c)": {"mean_static_permittivity": {"r²SCAN+rVV10": 20.8, "r²SCAN": 20.1, "PBEsol": 20.3, "LDA": 19.3, "HSE06": 18.4}, "static_permittivity's_principal_values": {"r²SCAN+rVV10": [16.6, 19.7, 26.2], "r²SCAN": [17.1, 19.3, 24.0], "PBEsol": [17.6, 19.9, 23.4], "LDA": [16.5, 19.8, 21.7], "HSE06": [16.1, 18.1, 21.1]}, "mean_optical_permittivity": {"r²SCAN+rVV10": 4.48, "r²SCAN": 4.44, "PBEsol": 4.83, "LDA": 4.87, "HSE06": 4.16}, "Hill_bulk_and_shear_moduli_GPa": {"r²SCAN+rVV10": [169, 79]}, "gap_eV": {"r²SCAN+rVV10": 4.58, "r²SCAN": 4.65, "PBEsol": 4.07, "LDA": 3.97, "HSE06": 5.78}, "lattice_constants_A": {"r²SCAN+rVV10": [5.272, 5.094, 5.18], "r²SCAN": [5.298, 5.116, 5.189], "PBEsol": [5.277, 5.104, 5.177], "LDA": [5.219, 5.053, 5.138], "HSE06": [5.306, 5.134, 5.185]}, "what_explains_them_in_r²SCAN+rVV10": {"angles_deg": [90.0, 90.0, 98.1], "volume_per_cation_site_A3": 34.43, "density_g_per_cm3": 9.527, "by_element": {"La": {"coordination": 6.9, "bond_A": 2.398, "bader_charge_e": 2.14, "mean_born_charge_e": 4.22, "shift_against_O_pm_per_MV_per_cm": 0.38}, "Hf": {"coordination": 6.5, "bond_A": 2.121, "bader_charge_e": 2.72, "mean_born_charge_e": 5.07, "shift_against_O_pm_per_MV_per_cm": 0.85}, "Al": {"coordination": 4.6, "bond_A": 1.892, "bader_charge_e": 2.59, "mean_born_charge_e": 3.31, "shift_against_O_pm_per_MV_per_cm": 4.9}, "O": {"coordination": 3.2, "bond_A": 2.111, "bader_charge_e": -1.38, "mean_born_charge_e": -2.53}}, "largest_shear_stress_that_the_held_shape_leaves_GPa": 2.0, "vacancies'_and_guest_anions'_sites": [{"what": "anion vacancy", "bonded_sites": ["Al", "Hf", "Hf"], "nearest_dopant_A": 2.1, "nearest_vacancy_A": 8.5}, {"what": "anion vacancy", "bonded_sites": ["Al", "Hf", "Hf"], "nearest_dopant_A": 2.1, "nearest_vacancy_A": 8.5}], "effective_polar_frequency_per_cm": 298, "ions'_part_of_the_permittivity_33": {"linear": 16.7, "between fields of ±1 MV/cm": 22.5}}}}, "changes": {"from": "HfO2, stress-free", "the polar phase's mean static permittivity": {"r²SCAN+rVV10": 3.3, "r²SCAN": 3.7, "PBEsol": 3.3, "LDA": 3.5, "HSE06": 3.7, "methods_agree_on_the_sign": "yes"}, "the polar phase's e33, in C/m²": {"r²SCAN+rVV10": -0.12, "r²SCAN": -0.41, "PBEsol": -0.15, "LDA": 0.0, "HSE06": -0.36, "methods_agree_on_the_sign": "too close to tell"}, "the polar phase's d33 with its plane clamped, in pm/V": {"r²SCAN+rVV10": -0.6, "r²SCAN": -1.47, "PBEsol": -0.8, "LDA": -0.34, "HSE06": -1.39, "methods_agree_on_the_sign": "yes"}, "the tetragonal phase's mean static permittivity": {"r²SCAN+rVV10": -54.4, "r²SCAN": -95.7, "PBEsol": -58.7, "LDA": -31.1, "HSE06": -56.2, "methods_agree_on_the_sign": "yes"}, "the monoclinic phase's mean static permittivity": {"r²SCAN+rVV10": 3.5, "r²SCAN": 2.5, "PBEsol": 2.1, "LDA": 1.8, "HSE06": 1.4, "methods_agree_on_the_sign": "yes"}}, "r²SCAN+rVV10_structure_of_the_polar_phase": {"cell_A": [[10.493, 0.0, 0.0], [0.0, 10.079, 0.0], [0.0, 0.0, 10.167]], "fractional_positions": {"La": "0.0056 0.0071 0.0001; 0.4986 0.4863 0.4849", "Hf": "0.9801 0.9910 0.5076; 0.0125 0.7541 0.7472; 0.0229 0.7595 0.2515; 0.9836 0.4964 0.9894; 0.9802 0.4962 0.4974; 0.0061 0.2631 0.7497; 0.9856 0.2596 0.2515; 0.7585 0.9902 0.7555; 0.7744 0.9773 0.2417; 0.7316 0.7477 0.9823; 0.7338 0.7627 0.5070; 0.7690 0.5061 0.2391; 0.7276 0.2682 0.0095; 0.7365 0.2595 0.5168; 0.4997 0.0006 0.9941; 0.4792 0.9956 0.5035; 0.5121 0.7467 0.7476; 0.5184 0.7620 0.2457; 0.4838 0.4856 0.0154; 0.5141 0.2561 0.7579; 0.2643 0.9877 0.7555; 0.2724 0.9878 0.2355; 0.2404 0.7458 0.9914; 0.2359 0.7604 0.5045; 0.2680 0.4898 0.7576; 0.2565 0.4905 0.2474; 0.2385 0.2591 0.0116; 0.2340 0.2676 0.5201", "Al": "0.7804 0.5010 0.7376; 0.4956 0.2385 0.2436", "O": "0.8630 0.8545 0.8715; 0.8808 0.8571 0.6278; 0.8705 0.8543 0.3790; 0.8862 0.8556 0.1351; 0.9266 0.5878 0.8131; 0.8136 0.5918 0.5744; 0.9352 0.5927 0.3195; 0.8216 0.5975 0.0697; 0.8460 0.3660 0.8691; 0.8897 0.3607 0.6207; 0.8416 0.3699 0.3742; 0.8855 0.3680 0.1191; 0.9118 0.1068 0.8166; 0.8144 0.0919 0.5835; 0.9027 0.1068 0.3521; 0.8361 0.1238 0.1122; 0.6108 0.8775 0.8682; 0.6332 0.9018 0.6225; 0.6198 0.9130 0.3670; 0.6462 0.8890 0.1135; 0.6817 0.6374 0.8149; 0.5669 0.6792 0.5697; 0.6743 0.6522 0.3334; 0.5680 0.6587 0.0711; 0.5937 0.3701 0.8982; 0.6545 0.3865 0.6519; 0.6035 0.2949 0.3694; 0.6353 0.4036 0.1347; 0.6618 0.1302 0.8670; 0.5719 0.1536 0.5892; 0.5790 0.1468 0.1166; 0.3669 0.8527 0.8747; 0.3830 0.8623 0.6273; 0.3691 0.8543 0.3743; 0.3978 0.8635 0.1233; 0.4296 0.5872 0.8335; 0.3155 0.6041 0.5922; 0.4256 0.5932 0.2902; 0.3088 0.5750 0.0658; 0.3566 0.3532 0.8877; 0.3766 0.3460 0.6401; 0.3323 0.3637 0.3812; 0.3879 0.3418 0.1412; 0.4248 0.0913 0.8229; 0.3138 0.0927 0.5761; 0.4099 0.1064 0.3284; 0.3293 0.0873 0.0622; 0.1254 0.8752 0.8655; 0.1321 0.8941 0.6235; 0.1171 0.9118 0.3700; 0.1548 0.8672 0.1269; 0.1689 0.6418 0.8301; 0.0631 0.6633 0.5688; 0.1791 0.6520 0.3355; 0.0666 0.6525 0.0769; 0.1090 0.3811 0.8797; 0.1326 0.4025 0.6301; 0.0930 0.3605 0.3833; 0.1264 0.3864 0.1269; 0.1643 0.1419 0.8533; 0.0700 0.1568 0.5803; 0.1249 0.1353 0.1820"}}, "notes_on_the_results": {"doubts": ["In every method the polar cell lies 26 to 33% of the way from the pure phase to the tetragonal phase, so its piezoelectric constants can be far from an undistorted one's.", "In every method the tetragonal cell has distorted with the cell's own period, and only 29 to 33% of the Hf and Zr that could have eight bonds keep them. That can halve its permittivity.", "The monoclinic phase's ions don't respond linearly to fields of ±1 MV/cm in r²SCAN+rVV10, so its linear values may hold only for much smaller ones."]}, "run_times": ["one phase's search with PET-MAD, and its r²SCAN+rVV10 relaxations in our DFT code, 6 runs (94 atoms): 1,146 to 6,325 s each on 8 vCPUs (AMD EPYC).", "r²SCAN+rVV10 relaxations and responses to fields and strains, for 3 phases, in our DFT code (94 atoms): 2,972 s on 16 vCPUs (AMD EPYC).", "the phases relaxed again in r²SCAN, in our DFT code, with steps from PET-MAD (94 atoms): 248 s on 8 vCPUs (AMD EPYC).", "r²SCAN relaxations and responses to fields and strains, for 3 phases, in our DFT code (94 atoms): 4,877 s on 16 vCPUs (Intel Xeon).", "the phases relaxed again in PBEsol, in our DFT code, with steps from PET-MAD (94 atoms): 175 s on 8 vCPUs (AMD EPYC).", "PBEsol relaxations and responses to fields and strains, for 3 phases, in our DFT code (94 atoms): 1,808 s on 16 vCPUs (AMD EPYC).", "the phases relaxed again in LDA, in our DFT code, with steps from PET-MAD (94 atoms): 261 s on 8 vCPUs (AMD EPYC).", "LDA relaxations and responses to fields and strains, for 3 phases, in our DFT code (94 atoms): 1,262 s on 16 vCPUs (AMD EPYC).", "HSE06 relaxations and responses to fields and strains, for 3 phases, in our DFT code (94 atoms): 505 s on one H200."]}